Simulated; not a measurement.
{"formula": "BaV2O5(SeO3)", "space_group": "Pnma", "property": "the gap and the moments in a hybrid functional", "method": {"name": "a hybrid functional, starting from the crystal as relaxed in r²SCAN", "program": "dft", "settings": {"hybrid": "PBE0"}, "run_in": "PBE0", "as_run": ["The DFT code calculated the crystal as relaxed in r²SCAN, with no atom moved, in PBE0, which has 25% exact exchange at every range, with the rest of exchange and correlation from PBE."], "in_general": "Bands and any moments are made self-consistent in the hybrid from the ground state's magnetic order, with atoms held and without spin–orbit coupling. The less a crystal screens, the more exact exchange it needs. In our tests against 125 nonmagnetic solids' measured gaps, HSE06 was mostly nearer where PBE0 gave under 5 eV, which averaged 0.5 too wide. PBE0 was nearer above. Beyond 6.5 eV both fell short. The DFT code gives the levels and the moments, and our own scripts find the band edges among them."}, "notes": ["The DFT code calculated the crystal as relaxed in r²SCAN, with no atom moved, in PBE0, which has 25% exact exchange at every range, with the rest of exchange and correlation from PBE."], "structure": {"cell": {"a": 14.051, "b": 5.366, "c": 9.02}, "sites": [["Ba", "4c", 0.0784, 0.25, 0.199], ["V", "4c", 0.2868, 0.25, 0.4404], ["V", "4c", 0.3391, 0.25, 0.0313], ["Se", "4c", 0.1021, 0.25, 0.7798], ["O", "4c", 0.2754, 0.25, 0.1878], ["O", "4c", 0.3043, 0.25, 0.614], ["O", "4c", 0.451, 0.25, 0.079], ["O", "4c", 0.4851, 0.25, 0.7373], ["O", "8d", 0.112, 0.0041, 0.9061], ["O", "8d", 0.1932, 0.0133, 0.4226]], "relaxed_in": "r²SCAN", "starting_structure": "a measured one from the Crystallography Open Database"}, "values": {"band_gap_by_PBE0_in_eV": 4.0}, "notes_on_the_results": {"notes": ["Band gap (PBE0): 4.00 eV, indirect, from the zone-boundary point k = (0, 0.5, 0.5) to Γ. The least direct gap is 4.08 eV, at Γ. r²SCAN's own gap is 2.13 eV, and its least direct gap is 2.20 eV. Here k is in the reciprocal axes of the conventional cell."]}, "run_times": {"this_calculation": ["PBE0 single point with band energies (48 atoms, 20 k-points, bands at 6 k-points): 2.4 min on 32 vCPUs (Intel Xeon)."]}}